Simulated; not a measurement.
{"material": "amorphous Si₅₁Al₄₉ oxynitride with 47% N", "family": "silicate glasses and oxynitrides", "design": {"base": "Si", "second": "Al", "second_percent": 49, "third": null, "third_percent": 0, "fourth": null, "fourth_percent": 0, "nitrogen": 47}, "nominal_atomic_percent": {"Al": 20.24, "N": 27.59, "O": 31.11, "Si": 21.07}, "method": "One cell of this glass, which learned potentials quenched from the melt and DFT then relaxed. One cell's values scatter about the glass's. Springs kept the hot anions from pairing. So fast a quench leaves more disorder than a real glass has, and the composition may really crystallise or unmix. VASP then calculated the cells in r²SCAN+rVV10 at one k-point, without spin. A cell counts as relaxed if no force is over 0.15 eV/Å. A learned potential proposes how the ions follow a strain or a field, and directions in which it slides are pinned. That can leave one cell's modulus a fifth too high. The moduli are Voigt's averages, an upper bound. Neighbours are counted within 1.32 times the cation's usual distance to its three nearest anions, and their means are over the cations. The mean bond length averages each kind of bond's median. The formation energy is from the elements' crystals and molecules, whose runs had their own cutoff and k-meshes, with no correction. The electrons' responses are plain r²SCAN's. The spectrum is of independent electrons on a finer mesh, with the empty bands raised by HSE06's shift. Tauc's line is fitted where α is 30,000 to 200,000 per cm, and no gap is given where it ends well below the cells' lowest transitions. The index is at 633 nm, from ε∞ in a finite field, with that spectrum's dispersion.", "check_against_measurements": {"summary": "Against measurements on dense films and bulk glasses of oxides and oxynitrides, this method's mean error, and its root-mean-square error in a change, were: density 1% low and 5% (45 cases); Young's modulus 18% low and 21% (29 cases); index 1% high and 3% (34 cases); dielectric constant κ 3% low and 37% (76 cases); Tauc gap 13% low and 23% (31 cases, and 1 with no value). Over amorphous materials of all sorts, they were 1% high and 2% for 50 bond lengths, and 1% high and 13% for 53 coordination numbers. No formation energy or thermal conductivity was compared.", "properties": {"density": {"bar": "met", "least_change_taken_as_resolved": "12%"}, "Young's modulus": {"bar": "missed, with an error in a change of 21% (23% among films), against a bar of 11% and 64% for predicting no change", "least_change_taken_as_resolved": "26%"}, "refractive index": {"bar": "missed, with an error in a change of 4.1% among films, against a bar of 3.5% and 19% for predicting no change", "least_change_taken_as_resolved": "7%"}, "dielectric constant κ": {"bar": "missed, with an error in a change of 37% (45% among films), against a bar of 15% and 90% for predicting no change", "least_change_taken_as_resolved": "57%"}, "Tauc gap": {"bar": "missed, with an error in a change of 23%, against a bar of 9% and 39% for predicting no change", "least_change_taken_as_resolved": "26%"}, "mean bond length": {"bar": "missed, with an error in a change of 2.7% among films, against a bar of 2% and 22% for predicting no change", "least_change_taken_as_resolved": "4%"}, "mean coordination number": {"bar": "missed, with an error in a change of 13% (15% among films), against a bar of 10% and 69% for predicting no change", "least_change_taken_as_resolved": "17%"}}}, "atoms_in_the_cell": {"Al": 20, "N": 28, "O": 32, "Si": 22}, "density_g_per_cm3": 3.037, "youngs_modulus_gpa": 190.598, "mean_coordination": 4.238, "mean_bond_length_angstrom": 1.776, "formation_energy_ev_per_atom": -2.127, "static_dielectric_constant": 8.699, "refractive_index": 1.834, "tauc_gap_ev": 5.483, "bulk_modulus_gpa": 135.129, "shear_modulus_gpa": 75.34, "electronic_dielectric_constant": 3.291, "hse06_gap_between_levels_at_gamma_ev": 4.866, "failures": [], "structure_from_the_learned_potential": {"cubic_cell_side_angstrom": 10.424, "positions_angstrom": {"Al": [[1.304, 9.065, 1.793], [5.357, 9.204, 4.561], [7.41, 5.784, 10.279], [4.617, 5.282, 0.611], [9.32, 3.756, 9.294], [1.188, 1.807, 2.266], [2.69, 7.488, 4.436], [1.983, 2.661, 10.285], [1.911, 3.609, 7.933], [8.14, 2.52, 6.921], [4.08, 1.471, 8.307], [3.601, 9.024, 9.229], [7.566, 7.835, 6.521], [0.297, 6.685, 3.111], [8.03, 0.027, 4.826], [0.521, 0.174, 4.468], [2.3, 4.237, 2.702], [9.54, 7.893, 0.419], [6.223, 7.947, 1.431], [8.474, 8.204, 3.687]], "N": [[2.406, 5.012, 6.888], [9.631, 9.37, 4.499], [0.95, 7.193, 5.207], [9.88, 2.348, 1.978], [5.154, 5.572, 6.721], [1.19, 9.916, 6.042], [0.009, 0.41, 8.414], [3.047, 9.025, 0.77], [7.24, 1.844, 0.68], [2.716, 5.895, 0.402], [7.854, 5.982, 6.266], [7.694, 7.729, 0.06], [5.607, 0.808, 4.615], [2.049, 7.533, 2.676], [6.766, 3.232, 5.991], [5.454, 9.325, 2.596], [6.292, 5.346, 4.132], [5.401, 9.21, 10.225], [4.824, 1.081, 1.648], [7.109, 8.81, 5.017], [0.613, 5.018, 2.052], [6.407, 7.877, 7.932], [1.478, 2.223, 6.767], [0.814, 3.958, 9.574], [9.241, 8.587, 7.081], [2.889, 0.068, 8.35], [7.735, 10.172, 8.898], [7.732, 0.603, 3.024]], "O": [[0.473, 4.431, 5.209], [5.631, 1.432, 9.058], [3.801, 7.465, 8.446], [0.513, 9.043, 0.061], [8.838, 4.34, 0.484], [5.028, 3.602, 0.292], [4.452, 3.64, 4.858], [0.001, 6.023, 7.344], [8.398, 0.795, 6.485], [4.385, 1.978, 6.716], [5.958, 3.012, 2.734], [8.337, 5.273, 8.824], [10.418, 6.509, 10.293], [8.445, 4.345, 3.008], [5.65, 5.857, 9.543], [4.707, 6.968, 1.458], [9.049, 6.493, 3.804], [2.347, 2.937, 1.501], [9.995, 8.124, 2.149], [4.017, 4.704, 2.457], [1.297, 0.122, 2.845], [3.165, 5.772, 4.567], [8.153, 2.375, 8.744], [3.106, 2.807, 8.985], [7.281, 7.41, 2.691], [9.257, 0.239, 0.641], [3.914, 8.476, 5.036], [1.283, 1.108, 0.318], [10.242, 1.76, 4.719], [6.731, 5.456, 1.482], [1.862, 2.855, 3.838], [9.352, 3.764, 7.247]], "Si": [[0.917, 2.829, 5.248], [1.081, 5.4, 0.253], [8.955, 5.375, 7.317], [0.141, 0.162, 10.084], [5.982, 0.582, 2.945], [3.763, 5.055, 5.904], [8.994, 10.141, 7.726], [5.697, 2.475, 1.164], [5.215, 4.261, 3.446], [5.391, 2.242, 5.548], [6.57, 4.995, 5.809], [3.103, 7.312, 1.314], [4.573, 9.869, 1.175], [9.557, 3.99, 1.927], [5.189, 6.692, 8.131], [6.822, 8.761, 9.325], [1.517, 0.514, 7.369], [7.567, 5.751, 3.01], [0.061, 8.627, 5.863], [1.023, 5.706, 6.114], [7.147, 1.275, 9.494], [8.543, 1.304, 1.693]]}}, "structure_relaxed_by_dft": {"cubic_cell_side_angstrom": 10.408, "positions_angstrom": {"Al": [[1.296, 9.053, 1.792], [5.351, 9.181, 4.555], [7.393, 5.773, 10.261], [4.613, 5.274, 0.609], [9.307, 3.756, 9.277], [1.199, 1.801, 2.263], [2.681, 7.465, 4.418], [1.989, 2.659, 10.279], [1.905, 3.613, 7.932], [8.145, 2.518, 6.894], [4.079, 1.48, 8.298], [3.596, 9.008, 9.223], [7.552, 7.827, 6.499], [0.295, 6.67, 3.113], [8.03, 0.02, 4.812], [0.53, 0.176, 4.469], [2.303, 4.235, 2.732], [9.521, 7.89, 0.419], [6.208, 7.938, 1.418], [8.469, 8.193, 3.668]], "N": [[2.402, 5.007, 6.882], [9.625, 9.351, 4.49], [0.942, 7.179, 5.189], [9.87, 2.341, 1.983], [5.138, 5.563, 6.703], [1.192, 9.896, 6.044], [0.011, 0.405, 8.402], [3.036, 9.014, 0.771], [7.236, 1.847, 0.674], [2.713, 5.885, 0.388], [7.845, 5.978, 6.249], [7.682, 7.719, 0.052], [5.565, 0.797, 4.607], [2.04, 7.515, 2.662], [6.76, 3.227, 5.965], [5.44, 9.307, 2.597], [6.272, 5.354, 4.124], [5.391, 9.173, 10.217], [4.822, 1.08, 1.636], [7.107, 8.791, 4.994], [0.615, 5.009, 2.055], [6.388, 7.869, 7.908], [1.477, 2.221, 6.773], [0.813, 3.957, 9.564], [9.222, 8.57, 7.07], [2.894, 0.073, 8.345], [7.72, 10.157, 8.884], [7.716, 0.608, 3.024]], "O": [[0.468, 4.424, 5.204], [5.619, 1.421, 9.057], [3.782, 7.452, 8.431], [0.516, 9.027, 0.06], [8.823, 4.335, 0.489], [5.022, 3.602, 0.276], [4.447, 3.638, 4.846], [0.006, 6.027, 7.34], [8.382, 0.788, 6.473], [4.383, 1.999, 6.713], [5.948, 3.006, 2.724], [8.324, 5.275, 8.811], [10.403, 6.505, 10.287], [8.42, 4.331, 3.009], [5.64, 5.85, 9.521], [4.697, 6.955, 1.449], [9.035, 6.476, 3.798], [2.343, 2.949, 1.511], [9.971, 8.114, 2.151], [4.013, 4.698, 2.442], [1.301, 0.122, 2.848], [3.123, 5.732, 4.541], [8.154, 2.371, 8.719], [3.101, 2.806, 8.974], [7.281, 7.403, 2.665], [9.246, 0.235, 0.647], [3.919, 8.425, 5.035], [1.289, 1.108, 0.327], [10.22, 1.753, 4.728], [6.71, 5.445, 1.474], [1.862, 2.841, 3.846], [9.345, 3.766, 7.236]], "Si": [[0.916, 2.821, 5.255], [1.079, 5.39, 0.253], [8.943, 5.379, 7.303], [0.146, 0.162, 10.069], [5.965, 0.583, 2.946], [3.749, 5.035, 5.886], [8.982, 10.126, 7.714], [5.689, 2.473, 1.149], [5.211, 4.26, 3.431], [5.384, 2.234, 5.533], [6.561, 4.988, 5.798], [3.095, 7.299, 1.301], [4.559, 9.85, 1.181], [9.544, 3.979, 1.936], [5.173, 6.678, 8.109], [6.808, 8.743, 9.305], [1.525, 0.515, 7.363], [7.552, 5.746, 3.007], [0.059, 8.612, 5.855], [1.024, 5.701, 6.106], [7.144, 1.277, 9.476], [8.529, 1.308, 1.696]]}}, "run_times": ["melt and quench on the learned potential PET-MAD-S 1.6 (with VASP's single points, to correct its pressure), 6 runs (99 to 104 atoms): 5,234 to 5,601 s each on 4 vCPUs (Intel Xeon).", "r²SCAN+rVV10 relaxation in VASP, 6 runs (99 to 104 atoms): 271 to 481 s each on 16 vCPUs (AMD EPYC).", "r²SCAN response to a field in VASP, 4 runs (99 to 104 atoms): 758 to 965 s each on 16 vCPUs (AMD EPYC).", "r²SCAN+rVV10 force constants in VASP, 4 runs (99 to 104 atoms): 463 to 754 s each on 16 vCPUs (AMD EPYC, Intel Xeon).", "r²SCAN+rVV10 elastic constants in VASP, 6 runs (99 to 104 atoms): 700 to 1,622 s each on 16 vCPUs (AMD EPYC).", "HSE06 levels in VASP, 4 runs (99 to 104 atoms): 129 to 225 s each on 16 vCPUs (AMD EPYC).", "r²SCAN optical spectrum in VASP, 4 runs (99 to 104 atoms): 483 to 590 s each on 16 vCPUs (AMD EPYC)."]}